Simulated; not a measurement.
{"formula": "TiAuB", "space_group": "Cmcm", "property": "electric field gradients and quadrupole couplings", "method": {"name": "r²SCAN", "program": "dft", "known_error": "These runs use's own PAW data, which differ from the ground state's."}, "notes": ["The gradients are for atoms at rest. Vzz is the tensor's principal value of largest size. A coupling is the size of eQVzz/h, for the isotope's tabulated quadrupole moment Q (Stone, IAEA, INDC(NDS)-0833, 2021).", "Spin–orbit coupling is left out, which can move the gradients at and beside Au. In our tests it moved some heavy elements' by next to nothing, and Bi's in Bi₂Se₃ by over half."], "caution": "Some of these results are doubtful; see the notes after them.", "structure": {"cell": {"a": 3.36, "b": 14.539, "c": 3.094}, "sites": [["Ti", "4c", 0, 0.0821, 0.25], ["Au", "4c", 0, 0.3078, 0.25], ["B", "4c", 0, 0.471, 0.25]], "relaxed_in": "r²SCAN", "starting_structure": "a calculated one from the Alexandria database"}, "values": {"sites": {"Ti": {"Vzz_1e21_V_per_m2": 1.41, "asymmetry": 0.58, "isotope": "49Ti", "quadrupole_coupling_size_MHz": 8.41, "highest_NQR_line_MHz": 1.74}, "Au": {"Vzz_1e21_V_per_m2": -12.3, "asymmetry": 0.13, "Vzz_axis": "along b (towards a neighbouring B)", "isotope": "197Au", "quadrupole_coupling_size_MHz": 163, "highest_NQR_line_MHz": 81.7}, "B": {"Vzz_1e21_V_per_m2": 0.49, "asymmetry": 0.43, "isotope": "11B", "quadrupole_coupling_size_MHz": 0.478, "highest_NQR_line_MHz": 0.246}}}, "ground_state": {"method": "r²SCAN", "program": "dft", "energy_above_hull_meV_per_atom": 84, "magnetic_order": "none"}, "notes_on_the_results": {"notes": ["By Löwdin's projections in the DFT code, Au's d orbitals hold 9.59 electrons, and dxy + dx²−y² − (dxz + dyz)/2 − dz² is +0.07, with z along the axis of Vzz. These counts move charge from anions to cations, so they compare only between sites with like neighbours, and to about 0.03 electron. A positive imbalance makes Vzz more positive, but uneven p orbitals, which aren't counted, often outweigh it.", "The gradient at Au is less sure than the known error says. Those of linear gold(I) were 11 to 38% too small, and those of square-planar gold(III) up to 1.9 mm/s off, most of all where the measured one is near zero.", "At Ti and B, a coarser mesh of k-points may change the gradient by up to a quarter, or by 0.04 × 10²¹ V/m² where it is small."]}, "run_times": {"this_property": ["r²SCAN single point with electric field gradients (6 atoms, 4,992 k-points): 1.7 min on 4 vCPUs (Intel Xeon).", "r²SCAN single point with electric field gradients on a coarser k-mesh as a check (6 atoms, 2,720 k-points): 34 s on 4 vCPUs (Intel Xeon).", "r²SCAN single point (6 atoms, 1,200 k-points): 23 s on 4 vCPUs (AMD EPYC).", "Together these used 10 vCPU-minutes."]}}